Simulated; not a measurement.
{"formula": "Mn3VBr8", "space_group": "R-3m", "property": "magnetic ground state among collinear orders", "method": {"name": "r²SCAN+U+rVV10 (U = 1.7 eV on Mn and 1 eV on V)", "program": "dft", "known_error": "On oxides and halides with a U in our tests, it told rightly whether a magnet has a net moment or is an antiferromagnet in 158 of 184, missed measured ordered moments by 0.3 μB on average, and gave an order to 10 of 11 that really have none. Its competing phases and elements may have used any of our builds. Put on one zero, their energies agreed within 0.13 meV per atom in nine of ten, but about one magnetic run in fifty ended in another state."}, "notes": ["The moments are spins alone, and a site's is that within a sphere whose radius is about 0.4 of its atom's shortest bond.", "A label such as Br1 counts that element's sites, in the structure's order.", "In our tests on five chlorides and bromides, the gap in r²SCAN with a U was up to 1.5 eV too narrow."], "caution": "Some of these results are doubtful; see the notes after them.", "values": {"magnetic_order": "antiferromagnetic", "kind_of_order_is_decided_in_this_method": true, "net_moment_μB_per_formula_unit": 0.0, "site_moments_μB": {"Mn": [4.55, -4.55], "V": [2.58, -2.58], "Br1": [0.07, -0.07], "Br2": [0.05, -0.05]}, "list_of_orders": [{"order": "the ground state's order (spins opposed in none of the Mn–Mn pairs at 3.85 Å, all of the Mn–V pairs at 3.85 Å, all of the Mn–Mn pairs at 6.63 Å and none at 6.67 Å)", "energy_meV_per_magnetic_atom": -4.0}, {"order": "Mn opposed to V (spins opposed in none of the Mn–Mn pairs at 3.85 Å, all of the Mn–V pairs at 3.85 Å, none of the Mn–Mn pairs at 6.63 Å and none at 6.67 Å)", "energy_meV_per_magnetic_atom": -3.3}, {"order": "spins opposed in 2/3 of the Mn–Mn pairs at 3.85 Å, 2/3 of the Mn–V pairs at 3.85 Å, 1/3 of the Mn–Mn pairs at 6.63 Å and 2/3 at 6.67 Å", "energy_meV_per_magnetic_atom": -1.8}, {"order": "parallel spins", "energy_meV_per_magnetic_atom": 0}]}, "structure": {"cell": {"a": 7.67, "c": 18.798}, "sites": [["Mn", "9d", 0.5, 0, 0.5], ["V", "3b", 0, 0, 0.5], ["Br", "6c", 0, 0, 0.2475], ["Br", "18h", 0.1645, 0.8355, 0.5805]], "relaxed_in": "r²SCAN+U+rVV10 (U = 1.7 eV on Mn and 1 eV on V)", "starting_structure": "a guess, made by putting other elements into another crystal's structure, and relaxing or resizing it with learned potentials"}, "ground_state": {"method": "r²SCAN+U+rVV10", "program": "dft", "energy_above_hull_meV_per_atom": 0}, "notes_on_the_results": {"notes": ["By their coarse meshes of k-points, the list's energies can be several meV off.", "Spins are opposed in all of the Mn–V pairs at 3.84 Å.", "This is the lowest state found from 13 collinear starts. The list's distances and energies, per Mn or V atom, are from rougher runs with fewer k-points, on the structure relaxed from parallel spins. With the two compared states relaxed and with the full k-points, this state lies 4.6 meV per Mn or V atom below parallel spins. The list leaves out further states, from −1.6 up."]}}